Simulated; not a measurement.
{"formula": "ScFe4In", "space_group": "F-43m", "property": "magnetic moments under pressure", "method": {"name": "r²SCAN, from cells of slightly less and more volume with the shape and atoms relaxed, at 0 K", "program": "dft", "known_error": "In our tests of r²SCAN on three strongly magnetic metals, the net moment's fall with pressure was within 12% of the measured one in two of them, but three times too small in YFe₂, and in 29 crystals whose d ln m/d ln V was 1 or more, another meta-GGA found no magnetic order in half, and typically differed by a factor of two in the rest."}, "notes": ["The remaining notes are on the crystal's structure and ground state.", "r²SCAN puts the magnetic metals Cr, Fe and Co too low in energy beside many of their compounds, so one that has been made can seem unstable, most of all where that element is among its competing phases.", "r²SCAN can give a metal moments that are too large, or that the real one lacks, and can choose the wrong order."], "values": {"log_moment_slope_with_log_volume": 0.87, "hydrostatic_bulk_modulus_GPa": 109}, "structure": {"cell": {"a": 7.085}, "sites": [["Sc", "4a", 0, 0, 0], ["Fe", "16e", 0.6259, 0.6259, 0.6259], ["In", "4c", 0.25, 0.25, 0.25]], "relaxed_in": "r²SCAN", "starting_structure": "a calculated one, made by putting other elements into a structure from the Materials Project or the Crystallography Open Database and relaxing it with the learned potential PET-OMat"}, "ground_state": {"method": "r²SCAN", "program": "dft", "energy_above_hull_meV_per_atom": 87, "magnetic_order": "ferromagnetic"}, "notes_on_the_results": {"notes": ["With 2% less and more volume (steps of 0.02 in ln V), and the shape and atoms relaxed, in the same magnetic order, the pressure changes by +2.19 and −2.16 GPa, which is a bulk modulus of 109 GPa.", "The integral of the spin density's size, which is 2.05 μB per atom, changes by −1.87% when squeezed and by +1.61% when stretched, so d ln m/d ln V is 0.87. The net moment changes by −0.203 and +0.145 μB per formula unit."]}, "run_times": {"this_property": ["r²SCAN relaxation in a fixed cell, 3 runs (6 atoms, 1,024 k-points, spin-polarised): from 7 s to 15 s (both of those: 3 steps) on 16 vCPUs, summing to 31 s."]}}